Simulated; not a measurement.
{"formula": "ScNiRhAu", "space_group": "Pmmm", "property": "magnetic moments under pressure", "method": {"name": "r²SCAN, from cells of slightly less and more volume with the shape and atoms relaxed, at 0 K", "program": "dft", "known_error": "In our tests of r²SCAN on three strongly magnetic metals, the net moment's fall with pressure was within 12% of the measured one in two of them, but three times too small in YFe₂, and in 29 crystals whose d ln m/d ln V was 1 or more, another meta-GGA found no magnetic order in half, and typically differed by a factor of two in the rest."}, "notes": ["The values leave out spin–orbit coupling.", "The remaining notes are on the crystal's structure and ground state.", "r²SCAN can give a metal moments that are too large, or that the real one lacks, and can choose the wrong order."], "structure": {"cell": {"a": 3.779, "b": 3.829, "c": 4.12}, "sites": [["Sc", "1a", 0, 0, 0], ["Ni", "1d", 0.5, 0, 0.5], ["Rh", "1f", 0.5, 0.5, 0], ["Au", "1g", 0, 0.5, 0.5]], "relaxed_in": "r²SCAN", "starting_structure": "a calculated one from the Alexandria database"}, "values": {"log_moment_slope_with_log_volume": 1.26, "hydrostatic_bulk_modulus_GPa": 170}, "ground_state": {"method": "r²SCAN", "program": "dft", "energy_above_hull_meV_per_atom": 23, "magnetic_order": "ferromagnetic"}, "notes_on_the_results": {"notes": ["With 2% less and more volume (steps of 0.02 in ln V), and the shape and atoms relaxed, in the same magnetic order, the pressure changes by +3.57 and −3.24 GPa, which is a bulk modulus of 170 GPa. Each 1% of volume changes a by 0.32%, b by 0.32% and c by 0.35%.", "The integral of the spin density's size, which is 0.25 μB per atom, changes by −2.60% when squeezed and by +2.45% when stretched, so d ln m/d ln V is 1.26. The net moment changes by −0.006 and +0.005 μB per formula unit."]}, "run_times": {"this_property": ["r²SCAN relaxation in a fixed cell, 6 runs (4 atoms, 3,600 k-points, spin-polarised, 1 step): 18 to 20 s each on 16 vCPUs (AMD EPYC), summing to 1.9 min."]}}